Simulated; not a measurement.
{"formula": "Sr5Ga2Bi6", "space_group": "Pbam", "property": "Bader charges", "method": {"name": "r²SCAN+rVV10, with Bader's analysis of the density", "program": "our DFT code", "known_error": "In our tests on over 100 crystals, our DFT code's and VASP's mean charges of an element differed by 0.01 e in the median, and by about 0.3 e at most, in perchlorates, where our DFT code's match a calculation with all the electrons."}, "notes": ["Sites are numbered by element in the order of the structure's list, and are given only where an element's atoms differ by 0.05 e or more.", "A Bader charge is not an oxidation state: in a salt it's usually smaller, and in an alloy it also counts how the atoms share the space.", "Our own script averages the atoms' charges, and gives any maximum of the density on a bond between two like atoms of a non-metal or metalloid to those atoms.", "Electrons between the atoms, as in an electride, count as an atom's unless the density has a maximum there.", "The values leave out spin–orbit coupling."], "caution": "The crystal's structure or ground state is in some doubt; see the notes after the results.", "values": {"mean_charges_e": {"Sr": 1.38, "Ga": 0.08, "Bi": -1.18}, "charges_of_unlike_sites_e": {"Bi1": -0.96, "Bi2": -1.08, "Bi3": -1.5}, "mean_basin_volumes_Å3": {"Sr": 21.3, "Ga": 23.9, "Bi": 48.7}}, "structure": {"cell": {"a": 12.905, "b": 14.795, "c": 4.675}, "sites": [["Sr", "2a", 0, 0, 0], ["Sr", "4g", 0.0918, 0.2479, 0], ["Sr", "4g", 0.168, 0.5221, 0], ["Ga", "4h", 0.1743, 0.7096, 0.5], ["Bi", "4g", 0.1628, 0.8183, 0], ["Bi", "4h", 0.0178, 0.3988, 0.5], ["Bi", "4h", 0.1567, 0.0913, 0.5]], "relaxed_in": "r²SCAN+rVV10", "starting_structure": "a calculated one from the Alexandria database"}, "ground_state": {"method": "r²SCAN+rVV10", "program": "our DFT code", "energy_above_hull_meV_per_atom": 12, "magnetic_order": "none"}, "notes_on_the_results": {"notes": ["The remaining notes are on the crystal's structure and ground state.", "The ground state's bands, in r²SCAN+rVV10, touch or overlap only slightly, and that functional can close a real gap.", "Spin–orbit coupling takes the ground state's density of states at the Fermi level from 0.07 to 0.11 per eV per atom."]}, "run_times": {"this_property": ["Our DFT code, r²SCAN+rVV10 single point with Bader charges (26 atoms, 108 k-points): 43 s on 16 vCPUs (Intel Xeon)."]}}